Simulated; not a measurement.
{"material": "YSb on Si(001)", "family": "metallic compounds on silicon and germanium", "design": {"semiconductor": "Si", "face": "(001)", "contact": "YSb"}, "name": "YSb on Si(001)", "semiconductor": "Si", "semiconductor_face": "(001)", "contact": "YSb", "contact_structure": "rock salt", "contact_space_group": "Fm-3m", "spin": "none, so any magnetic order is left out", "terminating_element": null, "segregated_element": null, "method": "Periodic cells of alternating semiconductor and contact, each with two interfaces and its own orientation of the contact, which takes the strain. The learned potential PET-MAD chose each cell's endings and arrangement. Our DFT code then relaxed all but the semiconductor's middle in r²SCAN (PAW, 480 eV). A barrier joins r²SCAN's Fermi level to the bulk's HSE06 band edges through the electrostatic potential in that middle, with spin–orbit coupling in the valence edge. It and the interface energy are means of the cell's two interfaces. The interface energy is against the bulk semiconductor and the strained contact, whose strain energy is the learned potential's, at the chemical potentials given, which are in the middle of any range that is left free, and against the pure element for any added atoms. That with no reservoir has each cell at the potentials that favour it least, of those that the two crystals allow. A relaxation has settled once its forces are under 0.12 eV/Å and the next step promises under 0.03 eV, or once they are under 0.35 eV/Å and two steps have gained under 0.03 eV.", "check_against_measurements": {"summary": "This method failed its comparison with measurements on such contacts. Against published barriers of 12 compound contacts on Si and Ge, half of them sputtered nitrides and most with one reading, it was 0.30 eV off (root mean square). The difference between two contacts was 0.36 eV off, which is worse than the 0.26 eV of predicting none, and had the right sign in only 7 of 18 pairs that differ by 0.2 eV or more. Three of the nitrides, including the worst miss, had an amorphous layer at the interface, which the calculation lacks, but it fails without them too. SiGe and interface energies are unchecked. So these values are this method's, and aren't known to be a real contact's.", "properties": {}}, "notes": ["every interface is clean and at 0 K; the search lets the outer 3 to 4 Å of each crystal mix, which for a reactive metal can take up most or all of the contact, as that may be only 11 Å thick", "the search is short and can miss the lowest arrangement, and the barriers have no image lowering or band bending", "the k-mesh is shifted to leave out the zone's centre, so states at a band's very edge aren't sampled; a negative barrier means that the Fermi level lies in the band, and its size is rough", "VASP supplied the band edges' small steps from the k-mesh to the true extrema, and the spin–orbit shift"], "electron_barrier_eV": 0.66, "hole_barrier_eV": 0.46, "hse06_band_gap_eV": 1.12, "interface_energy_J_per_m2": 0.78, "interface_energy_with_no_reservoir_J_per_m2": 1.44, "values_are": "means over the cells", "cells_without_a_result": 0, "barrier_standard_error_eV": 0.1, "barrier_standard_error_is": "from these cells' scatter", "chemical_potentials_against_the_elements_eV": {"Si": 0.0, "Y": -1.42, "Sb": -1.42}, "cells": [{"contact_face": "(111)", "contact_strains_percent": [1.2, 0.1], "area_angstrom2": 118.4, "formula": "Sb28Si128Y35", "electron_barrier_eV": 0.56, "hole_barrier_eV": 0.56, "interface_energy_J_per_m2": 0.8, "rough_electron_barriers_at_the_semiconductors_upper_and_lower_faces_from_the_field_in_its_middle_eV": [0.62, 0.5], "k_mesh": [4, 2, 1], "largest_force_eV_per_angstrom": 0.1, "relaxation_settled": true, "thickest_mixed_layer_angstrom": 0.0, "contact_atoms": 63, "contact_atoms_over_3.6_angstrom_from_the_semiconductors": 49, "structure_from_the_learned_potential": {"lattice_angstrom": [[-7.693, 0.0, 0.0], [-3.846, -15.386, 0.0], [2.006, -2.467, 38.244]], "species": ["Sb", "Sb", "Sb", "Sb", "Sb", "Sb", "Sb", "Y", "Y", "Y", "Y", "Y", "Y", "Y", "Si", "Si", "Si", "Si", "Si", "Si", "Si", "Si", "Si", "Si", "Si", "Si", "Si", "Si", "Si", "Si", "Si", "Si", "Si", "Si", "Si", "Si", "Si", "Si", "Si", "Si", "Si", "Si", "Si", "Si", "Si", "Si", "Si", "Si", "Si", "Si", "Si", "Si", "Si", "Si", "Si", "Si", "Si", "Si", "Si", "Si", "Si", "Si", "Si", "Si", "Si", "Si", "Si", "Si", "Si", "Si", "Si", "Si", "Si", "Si", "Si", "Si", "Si", "Si", "Si", "Si", "Si", "Si", "Si", "Si", "Si", "Si", "Si", "Si", "Si", "Si", "Si", "Si", "Si", "Si", "Si", "Si", "Si", "Si", "Si", "Si", "Si", "Si", "Si", "Si", "Si", "Si", "Si", "Si", "Si", "Si", "Si", "Si", "Si", "Si", "Si", "Si", "Si", "Si", "Si", "Si", "Si", "Si", "Si", "Si", "Si", "Si", "Si", "Si", "Si", "Si", "Si", "Si", "Si", "Si", "Si", "Si", "Si", "Si", "Si", "Si", "Si", "Si", "Y", "Y", "Y", "Y", "Y", "Y", "Y", "Sb", "Sb", "Sb", "Sb", "Sb", "Sb", "Sb", "Y", "Y", "Y", "Y", "Y", "Y", "Y", "Sb", "Sb", "Sb", "Sb", "Sb", "Sb", "Sb", "Y", "Y", "Y", "Y", "Y", "Y", "Y", "Sb", "Sb", "Sb", "Sb", "Sb", "Sb", "Sb", "Y", "Y", "Y", "Y", "Y", "Y", "Y"], "cartesian_positions_angstrom": [[-1.02, -1.166, -13.89], [-8.713, -14.241, -13.888], [-4.775, -7.701, -13.828], [-4.808, -3.26, -13.823], [-4.815, -12.144, -13.824], [-8.697, -9.974, -13.677], [-8.697, -5.43, -13.68], [-6.102, -1.032, -12.192], [-6.1, -14.377, -12.19], [-5.947, -9.891, -12.127], [-5.947, -5.51, -12.127], [-2.22, -7.697, -11.842], [-10.094, -12.237, -11.885], [-2.39, -3.162, -11.877], [-3.699, -5.507, -10.381], [-3.698, -9.881, -10.382], [-3.851, -1.105, -10.217], [-3.852, -14.283, -10.214], [-7.834, -13.943, -10.078], [-7.838, -1.446, -10.076], [-7.642, -8.874, -10.037], [-7.651, -6.455, -10.022], [-5.605, -9.575, -8.935], [-5.604, -5.797, -8.927], [-5.786, -1.804, -8.897], [-5.785, -13.576, -8.897], [-1.924, -5.803, -8.857], [-9.604, -9.569, -8.872], [-2.047, -1.834, -8.772], [-9.738, -13.548, -8.776], [-5.76, -11.548, -7.608], [-5.76, -3.827, -7.603], [-5.654, -7.689, -7.497], [-9.607, -11.529, -7.526], [-1.921, -3.846, -7.515], [-1.952, -7.691, -7.431], [-5.817, -15.356, -7.372], [-5.816, -0.023, -7.373], [-3.885, 0.004, -6.064], [-7.666, -11.557, -6.166], [-7.646, -7.693, -6.161], [-0.039, -0.003, -6.065], [-3.858, -11.535, -6.167], [-3.821, -7.693, -6.066], [-3.862, -3.848, -6.161], [-7.667, -3.828, -6.164], [-7.693, -13.462, -4.76], [-7.693, -9.616, -4.76], [-7.693, -5.77, -4.76], [-3.846, -13.462, -4.76], [-3.846, -9.616, -4.76], [-3.846, -5.77, -4.76], [-3.846, -1.923, -4.76], [-7.693, -1.923, -4.76], [-1.923, -1.923, -3.4], [-5.77, -13.462, -3.4], [-5.77, -9.616, -3.4], [-5.77, -1.923, -3.4], [-9.616, -13.462, -3.4], [-9.616, -9.616, -3.4], [-1.923, -5.77, -3.4], [-5.77, -5.77, -3.4], [-1.923, 0.0, -2.04], [-5.77, -11.539, -2.04], [-5.77, -7.693, -2.04], [-5.77, 0.0, -2.04], [-9.616, -11.539, -2.04], [-9.616, -7.693, -2.04], [-1.923, -3.846, -2.04], [-5.77, -3.846, -2.04], [-7.693, -3.846, -0.68], [0.0, 0.0, -0.68], [-3.846, -11.539, -0.68], [-3.846, -3.846, -0.68], [-3.846, 0.0, -0.68], [-7.693, -11.539, -0.68], [-7.693, -7.693, -0.68], [-3.846, -7.693, -0.68], [-7.693, -1.923, 0.68], [-3.846, -13.462, 0.68], [-3.846, -9.616, 0.68], [-3.846, -1.923, 0.68], [-7.693, -13.462, 0.68], [-7.693, -9.616, 0.68], [-7.693, -5.77, 0.68], [-3.846, -5.77, 0.68], [-5.77, -5.77, 2.04], [-5.77, -1.923, 2.04], [-9.616, -13.462, 2.04], [-1.923, -5.77, 2.04], [-1.923, -1.923, 2.04], [-5.77, -13.462, 2.04], [-5.77, -9.616, 2.04], [-9.616, -9.616, 2.04], [-5.77, -3.846, 3.4], [-5.77, 0.0, 3.4], [-9.616, -11.539, 3.4], [-1.923, -3.846, 3.4], [-1.923, 0.0, 3.4], [-5.77, -11.539, 3.4], [-5.77, -7.693, 3.4], [-9.616, -7.693, 3.4], [-3.846, -7.693, 4.76], [-3.846, -3.846, 4.76], [-3.846, 0.0, 4.76], [-7.693, -7.693, 4.76], [-7.693, -3.846, 4.76], [0.0, 0.0, 4.76], [-3.846, -11.539, 4.76], [-7.693, -11.539, 4.76], [-3.825, -5.77, 6.151], [-3.836, -1.918, 6.058], [-7.703, -13.476, 6.15], [-7.715, -5.77, 6.151], [-7.706, -1.912, 6.149], [-3.857, -13.45, 6.15], [-3.834, -9.622, 6.059], [-7.703, -9.629, 6.148], [-5.701, -9.651, 7.416], [-5.703, -1.894, 7.415], [-5.77, -5.771, 7.482], [-1.993, -1.903, 7.479], [-9.682, -9.644, 7.479], [-5.781, -13.465, 7.536], [-9.627, -13.467, 7.536], [-1.921, -5.773, 7.585], [-5.668, -7.744, 8.788], [-5.67, -3.801, 8.791], [-5.741, -11.505, 8.887], [-5.741, -0.042, 8.887], [-2.011, -3.777, 8.901], [-2.01, -7.772, 8.901], [-2.011, -0.011, 8.909], [-9.699, -11.536, 8.91], [-7.621, -3.264, 9.976], [-7.618, -8.274, 9.98], [-7.704, -10.726, 10.088], [-7.708, -0.816, 10.085], [-3.901, -12.02, 10.307], [-7.749, -14.914, 10.309], [-3.917, -3.689, 10.344], [-3.914, -7.866, 10.342], [-5.254, -5.78, 11.923], [-5.376, -10.111, 11.904], [-5.383, -1.44, 11.899], [-9.163, -12.489, 11.907], [-5.32, -14.443, 11.907], [-1.69, -3.507, 12.139], [-9.379, -8.043, 12.143], [-10.472, -14.6, 13.735], [-6.622, -12.333, 13.738], [-6.649, -7.942, 13.762], [-6.659, -3.612, 13.757], [-2.803, -10.281, 13.778], [-2.813, -1.267, 13.774], [-2.835, -5.773, 13.832], [-4.116, -3.521, 15.564], [-7.927, -1.39, 15.528], [-7.939, -14.513, 15.551], [-4.1, -8.028, 15.57], [-7.914, -5.782, 15.555], [-4.085, -12.417, 15.552], [-7.912, -10.161, 15.535], [-5.391, -1.343, 17.323], [-5.38, -14.578, 17.329], [-9.215, -12.344, 17.336], [-5.361, -5.777, 17.319], [-1.543, -3.582, 17.316], [-5.369, -10.195, 17.335], [-9.214, -7.984, 17.329], [-2.817, -5.8, 19.096], [-6.674, -3.572, 19.073], [-2.826, -1.387, 19.084], [-2.806, -10.168, 19.118], [-6.641, -7.977, 19.103], [-10.519, -14.531, 19.105], [-6.645, -12.375, 19.112], [-4.124, -3.602, 20.853], [-7.968, -1.353, 20.853], [-7.952, -14.573, 20.871], [-4.096, -8.003, 20.916], [-7.946, -5.769, 20.864], [-4.097, -12.333, 20.922], [-7.929, -10.17, 20.908], [-9.179, -7.953, 22.646], [-5.392, -5.82, 22.647], [-1.563, -3.55, 22.578], [-9.18, -12.387, 22.651], [-5.439, -10.168, 22.753], [-5.409, -1.407, 22.58], [-5.396, -14.522, 22.65]]}, "structure_relaxed_in_r2scan": {"lattice_angstrom": [[-7.693, 0.0, 0.0], [-3.846, -15.386, 0.0], [2.001, -2.48, 38.292]], "species": ["Sb", "Sb", "Sb", "Sb", "Sb", "Sb", "Sb", "Y", "Y", "Y", "Y", "Y", "Y", "Y", "Si", "Si", "Si", "Si", "Si", "Si", "Si", "Si", "Si", "Si", "Si", "Si", "Si", "Si", "Si", "Si", "Si", "Si", "Si", "Si", "Si", "Si", "Si", "Si", "Si", "Si", "Si", "Si", "Si", "Si", "Si", "Si", "Si", "Si", "Si", "Si", "Si", "Si", "Si", "Si", "Si", "Si", "Si", "Si", "Si", "Si", "Si", "Si", "Si", "Si", "Si", "Si", "Si", "Si", "Si", "Si", "Si", "Si", "Si", "Si", "Si", "Si", "Si", "Si", "Si", "Si", "Si", "Si", "Si", "Si", "Si", "Si", "Si", "Si", "Si", "Si", "Si", "Si", "Si", "Si", "Si", "Si", "Si", "Si", "Si", "Si", "Si", "Si", "Si", "Si", "Si", "Si", "Si", "Si", "Si", "Si", "Si", "Si", "Si", "Si", "Si", "Si", "Si", "Si", "Si", "Si", "Si", "Si", "Si", "Si", "Si", "Si", "Si", "Si", "Si", "Si", "Si", "Si", "Si", "Si", "Si", "Si", "Si", "Si", "Si", "Si", "Si", "Si", "Y", "Y", "Y", "Y", "Y", "Y", "Y", "Sb", "Sb", "Sb", "Sb", "Sb", "Sb", "Sb", "Y", "Y", "Y", "Y", "Y", "Y", "Y", "Sb", "Sb", "Sb", "Sb", "Sb", "Sb", "Sb", "Y", "Y", "Y", "Y", "Y", "Y", "Y", "Sb", "Sb", "Sb", "Sb", "Sb", "Sb", "Sb", "Y", "Y", "Y", "Y", "Y", "Y", "Y"], "cartesian_positions_angstrom": [[-1.015, -1.154, -13.897], [-8.707, -14.231, -13.899], [-4.779, -7.69, -13.846], [-4.835, -3.255, -13.818], [-4.832, -12.126, -13.818], [-8.691, -9.95, -13.72], [-8.691, -5.43, -13.722], [-6.085, -0.997, -12.201], [-6.086, -14.384, -12.202], [-5.95, -9.847, -12.123], [-5.95, -5.534, -12.124], [-2.234, -7.69, -11.92], [-10.082, -12.179, -11.921], [-2.394, -3.206, -11.924], [-3.706, -5.529, -10.37], [-3.706, -9.858, -10.368], [-3.848, -1.128, -10.21], [-3.849, -14.252, -10.21], [-7.834, -13.968, -10.074], [-7.834, -1.408, -10.074], [-7.674, -8.935, -10.034], [-7.672, -6.475, -10.041], [-5.63, -9.588, -8.928], [-5.632, -5.798, -8.932], [-5.789, -1.788, -8.884], [-5.79, -13.594, -8.882], [-1.928, -5.812, -8.852], [-9.626, -9.574, -8.846], [-2.038, -1.838, -8.78], [-9.732, -13.544, -8.779], [-5.765, -11.555, -7.606], [-5.766, -3.828, -7.608], [-5.666, -7.691, -7.514], [-9.606, -11.53, -7.514], [-1.912, -3.854, -7.518], [-1.968, -7.691, -7.43], [-5.808, -15.37, -7.365], [-5.808, -0.013, -7.366], [-3.879, 0.007, -6.058], [-7.668, -11.561, -6.16], [-7.654, -7.693, -6.167], [-0.033, -0.007, -6.058], [-3.861, -11.541, -6.167], [-3.84, -7.693, -6.065], [-3.861, -3.845, -6.169], [-7.669, -3.825, -6.161], [-7.693, -13.462, -4.76], [-7.693, -9.616, -4.76], [-7.693, -5.77, -4.76], [-3.846, -13.462, -4.76], [-3.846, -9.616, -4.76], [-3.846, -5.77, -4.76], [-3.846, -1.923, -4.76], [-7.693, -1.923, -4.76], [-1.923, -1.923, -3.4], [-5.77, -13.462, -3.4], [-5.77, -9.616, -3.4], [-5.77, -1.923, -3.4], [-9.616, -13.462, -3.4], [-9.616, -9.616, -3.4], [-1.923, -5.77, -3.4], [-5.77, -5.77, -3.4], [-1.923, 0.0, -2.04], [-5.77, -11.539, -2.04], [-5.77, -7.693, -2.04], [-5.77, 0.0, -2.04], [-9.616, -11.539, -2.04], [-9.616, -7.693, -2.04], [-1.923, -3.846, -2.04], [-5.77, -3.846, -2.04], [-7.693, -3.846, -0.68], [0.0, 0.0, -0.68], [-3.846, -11.539, -0.68], [-3.846, -3.846, -0.68], [-3.846, 0.0, -0.68], [-7.693, -11.539, -0.68], [-7.693, -7.693, -0.68], [-3.846, -7.693, -0.68], [-7.693, -1.923, 0.68], [-3.846, -13.462, 0.68], [-3.846, -9.616, 0.68], [-3.846, -1.923, 0.68], [-7.693, -13.462, 0.68], [-7.693, -9.616, 0.68], [-7.693, -5.77, 0.68], [-3.846, -5.77, 0.68], [-5.77, -5.77, 2.04], [-5.77, -1.923, 2.04], [-9.616, -13.462, 2.04], [-1.923, -5.77, 2.04], [-1.923, -1.923, 2.04], [-5.77, -13.462, 2.04], [-5.77, -9.616, 2.04], [-9.616, -9.616, 2.04], [-5.77, -3.846, 3.4], [-5.77, 0.0, 3.4], [-9.616, -11.539, 3.4], [-1.923, -3.846, 3.4], [-1.923, 0.0, 3.4], [-5.77, -11.539, 3.4], [-5.77, -7.693, 3.4], [-9.616, -7.693, 3.4], [-3.846, -7.693, 4.76], [-3.846, -3.846, 4.76], [-3.846, 0.0, 4.76], [-7.693, -7.693, 4.76], [-7.693, -3.846, 4.76], [0.0, 0.0, 4.76], [-3.846, -11.539, 4.76], [-7.693, -11.539, 4.76], [-3.818, -5.77, 6.147], [-3.824, -1.918, 6.056], [-7.701, -13.479, 6.152], [-7.717, -5.77, 6.144], [-7.7, -1.915, 6.14], [-3.855, -13.446, 6.153], [-3.823, -9.622, 6.056], [-7.699, -9.624, 6.139], [-5.701, -9.643, 7.402], [-5.701, -1.898, 7.403], [-5.767, -5.771, 7.463], [-1.976, -1.905, 7.477], [-9.667, -9.635, 7.476], [-5.78, -13.449, 7.542], [-9.626, -13.476, 7.54], [-1.921, -5.77, 7.587], [-5.679, -7.735, 8.762], [-5.681, -3.807, 8.762], [-5.741, -11.471, 8.878], [-5.743, -0.068, 8.876], [-1.988, -3.777, 8.896], [-1.985, -7.764, 8.895], [-1.98, -0.011, 8.891], [-9.668, -11.529, 8.889], [-7.595, -3.279, 9.989], [-7.592, -8.258, 9.99], [-7.703, -10.74, 10.099], [-7.706, -0.798, 10.097], [-3.882, -11.882, 10.291], [-7.735, -15.039, 10.292], [-3.926, -3.674, 10.312], [-3.921, -7.874, 10.311], [-5.33, -5.776, 11.936], [-5.42, -10.128, 11.981], [-5.427, -1.422, 11.978], [-9.186, -12.429, 11.942], [-5.349, -14.509, 11.942], [-1.677, -3.493, 12.126], [-9.363, -8.065, 12.129], [-10.487, -14.58, 13.758], [-6.633, -12.355, 13.761], [-6.657, -7.937, 13.784], [-6.666, -3.618, 13.779], [-2.82, -10.257, 13.8], [-2.828, -1.298, 13.795], [-2.835, -5.78, 13.783], [-4.118, -3.554, 15.569], [-7.953, -1.377, 15.55], [-7.956, -14.526, 15.553], [-4.107, -8.001, 15.576], [-7.962, -5.779, 15.562], [-4.103, -12.409, 15.562], [-7.94, -10.174, 15.558], [-5.394, -1.36, 17.327], [-5.389, -14.574, 17.348], [-9.223, -12.353, 17.355], [-5.38, -5.783, 17.335], [-1.551, -3.58, 17.333], [-5.376, -10.189, 17.348], [-9.224, -7.983, 17.348], [-2.83, -5.792, 19.11], [-6.679, -3.573, 19.089], [-2.841, -1.385, 19.098], [-2.818, -10.169, 19.129], [-6.656, -7.976, 19.117], [-10.522, -14.545, 19.117], [-6.66, -12.374, 19.126], [-4.128, -3.595, 20.876], [-7.973, -1.364, 20.875], [-7.959, -14.573, 20.894], [-4.098, -7.991, 20.929], [-7.956, -5.772, 20.887], [-4.098, -12.349, 20.931], [-7.938, -10.169, 20.936], [-9.192, -7.952, 22.677], [-5.403, -5.811, 22.673], [-1.562, -3.56, 22.612], [-9.193, -12.386, 22.679], [-5.406, -10.168, 22.736], [-5.414, -1.402, 22.614], [-5.4, -14.53, 22.677]]}}, {"contact_face": "(111)", "contact_strains_percent": [5.1, 1.2], "area_angstrom2": 88.8, "formula": "Sb20Si96Y25", "electron_barrier_eV": 0.76, "hole_barrier_eV": 0.36, "interface_energy_J_per_m2": 0.76, "k_mesh": [4, 2, 1], "largest_force_eV_per_angstrom": 0.03, "relaxation_settled": true, "thickest_mixed_layer_angstrom": 0.0, "contact_atoms": 45, "contact_atoms_over_3.6_angstrom_from_the_semiconductors": 35, "structure_from_the_learned_potential": {"lattice_angstrom": [[-7.693, 0.0, 0.0], [-3.846, -11.539, 0.0], [-1.514, -0.399, 37.905]], "species": ["Sb", "Sb", "Sb", "Sb", "Sb", "Y", "Y", "Y", "Y", "Y", "Si", "Si", "Si", "Si", "Si", "Si", "Si", "Si", "Si", "Si", "Si", "Si", "Si", "Si", "Si", "Si", "Si", "Si", "Si", "Si", "Si", "Si", "Si", "Si", "Si", "Si", "Si", "Si", "Si", "Si", "Si", "Si", "Si", "Si", "Si", "Si", "Si", "Si", "Si", "Si", "Si", "Si", "Si", "Si", "Si", "Si", "Si", "Si", "Si", "Si", "Si", "Si", "Si", "Si", "Si", "Si", "Si", "Si", "Si", "Si", "Si", "Si", "Si", "Si", "Si", "Si", "Si", "Si", "Si", "Si", "Si", "Si", "Si", "Si", "Si", "Si", "Si", "Si", "Si", "Si", "Si", "Si", "Si", "Si", "Si", "Si", "Si", "Si", "Si", "Si", "Si", "Si", "Si", "Si", "Si", "Si", "Y", "Y", "Y", "Y", "Y", "Sb", "Sb", "Sb", "Sb", "Sb", "Y", "Y", "Y", "Y", "Y", "Sb", "Sb", "Sb", "Sb", "Sb", "Y", "Y", "Y", "Y", "Y", "Sb", "Sb", "Sb", "Sb", "Sb", "Y", "Y", "Y", "Y", "Y"], "cartesian_positions_angstrom": [[-8.777, -7.684, -13.807], [-1.098, -2.97, -13.757], [-4.944, -0.856, -13.759], [-4.95, -9.97, -13.686], [-4.947, -5.396, -13.689], [-2.157, -5.314, -12.154], [-9.851, -10.052, -12.154], [-6.252, -3.09, -11.915], [-2.411, -0.739, -11.914], [-6.369, -7.681, -11.922], [-7.604, -5.463, -10.384], [-7.603, -9.903, -10.383], [-3.841, -2.681, -10.149], [-7.688, -1.152, -10.148], [-3.894, -5.148, -9.999], [-3.889, -10.224, -9.994], [-9.506, -5.667, -8.918], [-9.503, -9.704, -8.915], [-5.762, -1.943, -8.864], [-1.917, -1.89, -8.864], [-5.851, -5.705, -8.834], [-5.849, -9.668, -8.833], [-9.596, -7.686, -7.613], [-5.76, -7.686, -7.524], [-1.865, -3.814, -7.479], [-5.71, -0.02, -7.478], [-5.841, -3.82, -7.429], [-1.993, -0.015, -7.43], [-7.701, -7.692, -6.164], [-7.707, -3.84, -6.064], [-3.814, -7.692, -6.174], [-3.842, -3.832, -6.149], [-3.859, -0.005, -6.063], [0.006, -0.012, -6.149], [-7.693, -5.77, -4.76], [-7.693, -1.923, -4.76], [-3.846, -5.77, -4.76], [-3.846, -1.923, -4.76], [-7.693, -9.616, -4.76], [-3.846, -9.616, -4.76], [-5.77, -9.616, -3.4], [-5.77, -5.77, -3.4], [-9.616, -9.616, -3.4], [-1.923, -5.77, -3.4], [-1.923, -1.923, -3.4], [-5.77, -1.923, -3.4], [-5.77, -7.693, -2.04], [-5.77, -3.846, -2.04], [-9.616, -7.693, -2.04], [-1.923, -3.846, -2.04], [-1.923, 0.0, -2.04], [-5.77, 0.0, -2.04], [0.0, 0.0, -0.68], [-3.846, -7.693, -0.68], [-3.846, 0.0, -0.68], [-7.693, -7.693, -0.68], [-7.693, -3.846, -0.68], [-3.846, -3.846, -0.68], [-3.846, -9.616, 0.68], [-3.846, -5.77, 0.68], [-7.693, -9.616, 0.68], [-7.693, -5.77, 0.68], [-7.693, -1.923, 0.68], [-3.846, -1.923, 0.68], [-5.77, -1.923, 2.04], [-9.616, -9.616, 2.04], [-1.923, -1.923, 2.04], [-5.77, -9.616, 2.04], [-5.77, -5.77, 2.04], [-1.923, -5.77, 2.04], [-5.77, 0.0, 3.4], [-9.616, -7.693, 3.4], [-1.923, 0.0, 3.4], [-5.77, -7.693, 3.4], [-5.77, -3.846, 3.4], [-1.923, -3.846, 3.4], [-3.846, -3.846, 4.76], [-3.846, 0.0, 4.76], [-7.693, -3.846, 4.76], [0.0, 0.0, 4.76], [-3.846, -7.693, 4.76], [-7.693, -7.693, 4.76], [-3.853, -1.91, 6.149], [-7.68, -9.623, 6.061], [-7.681, -1.918, 6.06], [-3.851, -9.631, 6.149], [-3.874, -5.77, 6.175], [-7.686, -5.77, 6.166], [-1.853, -1.902, 7.427], [-9.545, -9.644, 7.428], [-5.832, -1.903, 7.476], [-5.829, -9.644, 7.476], [-1.932, -5.771, 7.527], [-5.787, -5.774, 7.612], [-9.535, -7.758, 8.829], [-1.841, -3.786, 8.832], [-9.624, -11.52, 8.862], [-1.93, -0.027, 8.864], [-5.876, -3.755, 8.916], [-5.878, -7.793, 8.916], [-3.798, -3.227, 9.994], [-3.798, -8.314, 9.997], [-3.854, -10.78, 10.145], [-3.855, -0.764, 10.145], [-7.782, -7.995, 10.379], [-7.78, -3.558, 10.381], [-9.01, -5.777, 11.93], [-1.443, -1.19, 11.907], [-9.139, -10.362, 11.911], [-5.534, -3.406, 12.151], [-5.535, -8.147, 12.152], [-2.75, -3.488, 13.689], [-2.751, -8.061, 13.691], [-6.601, -10.488, 13.755], [-6.603, -1.065, 13.756], [-6.607, -5.774, 13.807], [-3.949, -5.777, 15.444], [-7.896, -3.425, 15.505], [-3.997, -1.221, 15.475], [-3.996, -10.333, 15.476], [-7.897, -8.126, 15.504], [-5.279, -3.483, 17.216], [-1.424, -1.14, 17.219], [-9.111, -10.412, 17.215], [-5.281, -8.066, 17.215], [-9.098, -5.775, 17.215], [-2.689, -8.086, 18.946], [-6.514, -5.775, 18.953], [-2.686, -3.476, 18.948], [-6.526, -1.161, 18.949], [-6.517, -10.386, 18.95], [-3.929, -5.793, 20.689], [-7.794, -3.445, 20.69], [-3.941, -1.18, 20.684], [-3.931, -10.374, 20.689], [-7.803, -8.082, 20.689], [-8.999, -10.433, 22.393], [-5.253, -8.086, 22.458], [-8.998, -5.737, 22.395], [-5.208, -3.528, 22.42], [-1.363, -1.099, 22.423]]}, "structure_relaxed_in_r2scan": {"lattice_angstrom": [[-7.693, 0.0, 0.0], [-3.846, -11.539, 0.0], [-1.557, -0.394, 37.908]], "species": ["Sb", "Sb", "Sb", "Sb", "Sb", "Y", "Y", "Y", "Y", "Y", "Si", "Si", "Si", "Si", "Si", "Si", "Si", "Si", "Si", "Si", "Si", "Si", "Si", "Si", "Si", "Si", "Si", "Si", "Si", "Si", "Si", "Si", "Si", "Si", "Si", "Si", "Si", "Si", "Si", "Si", "Si", "Si", "Si", "Si", "Si", "Si", "Si", "Si", "Si", "Si", "Si", "Si", "Si", "Si", "Si", "Si", "Si", "Si", "Si", "Si", "Si", "Si", "Si", "Si", "Si", "Si", "Si", "Si", "Si", "Si", "Si", "Si", "Si", "Si", "Si", "Si", "Si", "Si", "Si", "Si", "Si", "Si", "Si", "Si", "Si", "Si", "Si", "Si", "Si", "Si", "Si", "Si", "Si", "Si", "Si", "Si", "Si", "Si", "Si", "Si", "Si", "Si", "Si", "Si", "Si", "Si", "Y", "Y", "Y", "Y", "Y", "Sb", "Sb", "Sb", "Sb", "Sb", "Y", "Y", "Y", "Y", "Y", "Sb", "Sb", "Sb", "Sb", "Sb", "Y", "Y", "Y", "Y", "Y", "Sb", "Sb", "Sb", "Sb", "Sb", "Y", "Y", "Y", "Y", "Y"], "cartesian_positions_angstrom": [[-8.759, -7.688, -13.741], [-1.075, -2.997, -13.76], [-4.92, -0.838, -13.761], [-4.934, -9.964, -13.689], [-4.936, -5.41, -13.694], [-2.158, -5.302, -12.141], [-9.848, -10.074, -12.138], [-6.234, -3.087, -11.927], [-2.388, -0.753, -11.926], [-6.316, -7.686, -11.855], [-7.604, -5.423, -10.36], [-7.603, -9.952, -10.36], [-3.83, -2.66, -10.146], [-7.677, -1.183, -10.147], [-3.918, -5.137, -9.998], [-3.916, -10.246, -9.994], [-9.523, -5.68, -8.924], [-9.521, -9.7, -8.922], [-5.766, -1.958, -8.859], [-1.919, -1.885, -8.858], [-5.853, -5.707, -8.816], [-5.852, -9.673, -8.816], [-9.603, -7.69, -7.622], [-5.768, -7.69, -7.521], [-1.867, -3.818, -7.49], [-5.714, -0.025, -7.491], [-5.837, -3.818, -7.422], [-1.99, -0.025, -7.423], [-7.709, -7.692, -6.165], [-7.712, -3.838, -6.063], [-3.818, -7.692, -6.173], [-3.838, -3.831, -6.147], [-3.866, -0.008, -6.064], [0.008, -0.015, -6.147], [-7.693, -5.77, -4.76], [-7.693, -1.923, -4.76], [-3.846, -5.77, -4.76], [-3.846, -1.923, -4.76], [-7.693, -9.616, -4.76], [-3.846, -9.616, -4.76], [-5.77, -9.616, -3.4], [-5.77, -5.77, -3.4], [-9.616, -9.616, -3.4], [-1.923, -5.77, -3.4], [-1.923, -1.923, -3.4], [-5.77, -1.923, -3.4], [-5.77, -7.693, -2.04], [-5.77, -3.846, -2.04], [-9.616, -7.693, -2.04], [-1.923, -3.846, -2.04], [-1.923, 0.0, -2.04], [-5.77, 0.0, -2.04], [0.0, 0.0, -0.68], [-3.846, -7.693, -0.68], [-3.846, 0.0, -0.68], [-7.693, -7.693, -0.68], [-7.693, -3.846, -0.68], [-3.846, -3.846, -0.68], [-3.846, -9.616, 0.68], [-3.846, -5.77, 0.68], [-7.693, -9.616, 0.68], [-7.693, -5.77, 0.68], [-7.693, -1.923, 0.68], [-3.846, -1.923, 0.68], [-5.77, -1.923, 2.04], [-9.616, -9.616, 2.04], [-1.923, -1.923, 2.04], [-5.77, -9.616, 2.04], [-5.77, -5.77, 2.04], [-1.923, -5.77, 2.04], [-5.77, 0.0, 3.4], [-9.616, -7.693, 3.4], [-1.923, 0.0, 3.4], [-5.77, -7.693, 3.4], [-5.77, -3.846, 3.4], [-1.923, -3.846, 3.4], [-3.846, -3.846, 4.76], [-3.846, 0.0, 4.76], [-7.693, -3.846, 4.76], [0.0, 0.0, 4.76], [-3.846, -7.693, 4.76], [-7.693, -7.693, 4.76], [-3.852, -1.908, 6.147], [-7.672, -9.624, 6.062], [-7.671, -1.915, 6.063], [-3.852, -9.632, 6.147], [-3.871, -5.77, 6.173], [-7.675, -5.77, 6.164], [-1.853, -1.896, 7.422], [-9.546, -9.644, 7.421], [-5.823, -1.897, 7.49], [-5.824, -9.643, 7.489], [-1.921, -5.77, 7.52], [-5.78, -5.771, 7.62], [-9.527, -7.754, 8.813], [-1.834, -3.787, 8.813], [-9.616, -11.503, 8.858], [-1.924, -0.036, 8.857], [-5.858, -3.761, 8.92], [-5.858, -7.781, 8.921], [-3.77, -3.213, 9.992], [-3.77, -8.324, 9.994], [-3.858, -10.799, 10.144], [-3.858, -0.738, 10.145], [-7.776, -8.036, 10.358], [-7.776, -3.509, 10.358], [-9.06, -5.774, 11.854], [-1.45, -1.168, 11.923], [-9.144, -10.373, 11.925], [-5.528, -3.386, 12.135], [-5.526, -8.158, 12.137], [-2.745, -3.496, 13.685], [-2.745, -8.051, 13.691], [-6.605, -10.464, 13.756], [-6.606, -1.083, 13.758], [-6.613, -5.772, 13.739], [-3.998, -5.774, 15.438], [-7.89, -3.442, 15.491], [-4.009, -1.191, 15.468], [-4.009, -10.353, 15.467], [-7.888, -8.108, 15.493], [-5.286, -3.48, 17.21], [-1.427, -1.144, 17.213], [-9.117, -10.402, 17.211], [-5.285, -8.068, 17.212], [-9.114, -5.774, 17.2], [-2.694, -8.081, 18.951], [-6.534, -5.774, 18.951], [-2.695, -3.47, 18.948], [-6.537, -1.158, 18.951], [-6.533, -10.384, 18.954], [-3.944, -5.786, 20.69], [-7.805, -3.453, 20.691], [-3.956, -1.171, 20.69], [-3.944, -10.375, 20.692], [-7.808, -8.081, 20.704], [-9.034, -10.412, 22.412], [-5.232, -8.081, 22.465], [-9.037, -5.746, 22.41], [-5.223, -3.5, 22.437], [-1.376, -1.125, 22.435]]}}], "notes_on_the_results": {"notes": ["the search could add or remove atoms at the chemical potentials given, as if from a reservoir, and the interface energy includes what that gained; had the two crystals been their only source, with pure elements left over, the same cells would give 1.44 J/m², or less if those elements reacted in turn"]}, "run_times": ["structure search with the learned potential PET-MAD, 3 runs (123 to 191 atoms): 409 to 794 s each on 16 vCPUs (AMD EPYC, Intel Xeon).", "r²SCAN relaxation in our DFT code, 2 runs (141 to 191 atoms): 137 to 146 s each on 16 vCPUs (AMD EPYC, Intel Xeon).", "r²SCAN single point in our DFT code (191 atoms): 496 s on 16 vCPUs (AMD EPYC).", "r²SCAN single point in our DFT code (141 atoms): 115 s on 16 vCPUs (Intel Xeon)."]}